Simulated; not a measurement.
{"formula": "LiGeBO4", "space_group": "I-4", "property": "point defect", "of": {"defect": "Be on B's site"}, "method": {"name": "HSE06 supercell at one k-point, with the atoms held where r²SCAN left them after a search in PBEsol, and corrected for its size", "program": "VASP 6.6.1, with our DFT code for the band gap and the permittivities, and pydefect 0.10.1 for the correction"}, "notes": ["Charges from +1 to −1 were calculated, in a supercell of 91 atoms whose images lie 10.1 Å apart. There, at one mean-value k-point, away from Γ, VASP relaxed ten defect structures with PBEsol, and then, with r²SCAN, the best at each charge that the defect held. A relaxation stops, often at its first step in the second functional, once it is predicted to gain under 4 meV more in the first or 8 meV in the second, and that gain is counted. One that runs out of steps may have up to 50 meV left. The size correction (after Kumagai and Oba) uses a static permittivity of 6.0 to 6.9 by axis.", "Each charge's spin was chosen at a k-point that splits degenerate levels, and in PBEsol unless another came close there, so a higher one may be the true one. Only the nearest neighbours are listed, so longer bonds may be left out.", "The remaining notes are on the crystal's structure and ground state.", "The gap in r²SCAN is typically 20 to 30% too narrow, by our tests."], "caution": "Some of these results are doubtful; see the notes after them.", "structure": {"cell": {"a": 4.496, "c": 6.909}, "sites": [["Li", "2a", 0, 0, 0], ["Ge", "2b", 0, 0, 0.5], ["B", "2c", 0, 0.5, 0.25], ["O", "8g", 0.1706, 0.287, 0.3679]], "relaxed_in": "r²SCAN", "starting_structure": "a measured one from the Crystallography Open Database"}, "values": {"host_band_gap_eV": 6.79, "stable_charges": null, "transition_levels": [{"charges": "+1/0", "above_valence_band_eV": null, "below_conduction_band_eV": null}, {"charges": "0/-1", "above_valence_band_eV": 1.54, "below_conduction_band_eV": 5.25}]}, "ground_state": {"method": "r²SCAN", "program": "our DFT code", "energy_above_hull_meV_per_atom": 0, "magnetic_order": "none"}, "notes_on_the_results": {"notes": ["VASP then ran HSE06 on three of the defect's structures and on the perfect cell, with the atoms held. Those are the states that were stable in r²SCAN or might become so, and the hybrid hasn't tested any other charge. The valence-band top is the perfect cell's highest level, moved by r²SCAN's step from its k-point to the true top, and the gap of 6.8 eV is HSE06's by our DFT code.", "The study in r²SCAN has these doubts. At a charge of +1, but for the move of the valence-band top to HSE06's, holes are bound hardly more deeply than in the perfect crystal, if at all, and may lie on the host. So that charge isn't counted. Whether a charge more positive than 0 is stable isn't known, since that turns on an energy that this method can't give. The hybrid ran only on its structures, so a level beside a charge of +1 isn't settled here either.", "As the Fermi level rises through the gap, the defect's charge seems to go from +1 to 0, then −1. (+1/0) isn't settled, and came out 0.60 eV above the valence-band top and 6.18 eV below the conduction-band bottom. (0/−1) lies 1.54 eV above the valence-band top and 5.25 eV below the conduction-band bottom.", "Counting from the valence-band top, the study from r²SCAN's energies, in the same gap, has (+1/0) at 0.83 eV; (0/−1) at 1.70 eV. Not all of that study's levels are settled.", "At a charge of −1, it has 4 O at 1.60 Å, where B had 4 O at 1.47 Å. At a charge of 0, with one unpaired electron and 91% of the atoms' spin on two O, it has 4 O at 1.56 to 1.62 Å, where B had 4 O at 1.47 Å. At a charge of +1, with two unpaired electrons and 90% of the atoms' spin on four O, it has 4 O at 1.57 Å, where B had 4 O at 1.47 Å.", "HSE06 often makes so wide a gap too narrow, by a few tenths of an eV or, in the widest, by over 2 eV, so levels may lie further from one edge or both than is given, and one just inside the true gap may be missed."], "on_the_method": {"known_error": "Only two deep acceptors' levels were checked, which were 0.06 and 0.13 eV deeper than measured."}}, "run_times": {"this_property": ["Our DFT code, r²SCAN single point (7 atoms, 5×5×5 k-mesh): 3 s on 4 vCPUs (AMD EPYC 9R45).", "Our DFT code, HSE06 single point with band energies (7 atoms, 75 k-points, bands at 3 k-points): 15 s on 16 vCPUs (AMD EPYC).", "Our DFT code, r²SCAN single point with band energies (7 atoms, 245 k-points, bands at 4 k-points): 6 s on 4 vCPUs (AMD EPYC).", "Our DFT code, r²SCAN DFPT Γ-point phonons, permittivity and Born charges with their ground state (7 atoms, 5×5×5 k-mesh, further k-points of its own for the field's response): 13 s on 4 vCPUs (AMD EPYC 9R45).", "pydefect, finite-size charge corrections, 11 runs: 2 s each on 4 vCPUs (Intel Xeon), summing to 22 s.", "Its runs, timed or not, include those on the perfect crystal, and the semilocal search for the defect's structures."]}}